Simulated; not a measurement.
{"formula": "Cu2FeInTe4", "space_group": "I-4", "property": "orbital make-up of the electronic states", "method": {"name": "r²SCAN+rVV10, with Löwdin's projections of the states", "program": "our DFT code", "known_error": "In our tests on 61 crystals, our DFT code and VASP agreed within 0.05 eV on a centre and 1 point on a share nine times in ten, but another choice of orbitals often changes a share by 10 to 60% of itself, and typically moves a centre by 0.1 eV, or by 0.3 for an early metal's d and 0.7 for a metal's p."}, "notes": ["Our DFT code projects the states on free atoms' orbitals, made orthogonal by Löwdin's method, and our own script averages over energy, so counts and shares are approximate.", "A shell's centre is the mean energy of the middle 80% of its filled states, over all its element's atoms, and its marks are the means around their 10% and 90% points. Its count includes its share of the bonds, so a formally empty shell has one too.", "Energies are from the valence-band top, and states are counted down to −12 eV, or −17 for In 5s, In 5p, Te 5s and Te 5p. A shell may have gaps between its marks, so its centre is a mean and needn't be a level. Weight in a distant band can pull a mark far out, and the centre too.", "The shares of the highest filled and the lowest empty state are means over any states that are degenerate with them. Those within 0.3 eV can differ, since a flatter band nearby can outweigh that state.", "The rest of the states lies in shells that aren't named, such as most elements' outer s, or in no orbital, as between the atoms. Most metals' empty p shells aren't projected on, so their neighbours' counts and shares take in part of that weight.", "These states are calculated without spin–orbit coupling, which would split In 5p and Te 5p, and could mix or swap the make-up of the band edges.", "The remaining notes are on the crystal's structure and ground state.", "r²SCAN+rVV10 can choose the wrong magnetic order, or give one to a crystal that really has none."], "caution": "The crystal's structure or ground state is in some doubt; see the notes after the results.", "structure": {"cell": {"a": 6.065, "c": 12.129}, "sites": [["Cu", "2a", 0, 0, 0], ["Cu", "2c", 0, 0.5, 0.25], ["Fe", "2b", 0, 0, 0.5], ["In", "2d", 0, 0.5, 0.75], ["Te", "8g", 0.2345, 0.2702, 0.382]], "relaxed_in": "r²SCAN+rVV10", "starting_structure": "a calculated one from the Alexandria database"}, "values": {"filled_shells": {"Cu 3d": {"electrons_per_atom": 9.8, "centre_eV": -2.45, "lower_mark_eV": -3.6, "upper_mark_eV": -1.2}, "Fe 3d": {"electrons_per_atom": 6.4, "centre_eV": -4.09, "lower_mark_eV": -5.1, "upper_mark_eV": -1.2}, "In 5s": {"electrons_per_atom": 1.2, "centre_eV": -6.45, "lower_mark_eV": -11.9, "upper_mark_eV": -3.1}, "In 5p": {"electrons_per_atom": 1.8, "centre_eV": null, "lower_mark_eV": null, "upper_mark_eV": -1.4}, "Te 5s": {"electrons_per_atom": 1.8, "centre_eV": -11.63, "lower_mark_eV": -12.2, "upper_mark_eV": -8.5}, "Te 5p": {"electrons_per_atom": 4.6, "centre_eV": -3.19, "lower_mark_eV": -5.3, "upper_mark_eV": -0.9}}, "shares_within_0.3_eV_of_the_valence_band_top_percent": {"Te 5p": 54, "Cu 3d": 21, "Fe 3d": 17, "In 5p": 2, "Te 5s": 1, "the rest": 4}, "shares_within_0.3_eV_of_the_conduction_band_bottom_percent": {"Fe 3d": 70, "Te 5p": 15, "In 5s": 3, "Cu 3d": 3, "In 5p": 2, "Te 5s": 1, "the rest": 6}, "shares_of_the_highest_filled_state_percent": {"Te 5p": 52, "Fe 3d": 24, "Cu 3d": 18, "In 5p": 1, "Te 5s": 1, "the rest": 4}, "shares_of_the_lowest_empty_state_percent": {"Fe 3d": 66, "Te 5p": 15, "In 5s": 4, "Cu 3d": 4, "In 5p": 4, "Te 5s": 1, "the rest": 6}}, "ground_state": {"method": "r²SCAN+rVV10", "program": "our DFT code", "energy_above_hull_meV_per_atom": 56, "magnetic_order": "antiferromagnetic"}, "notes_on_the_results": {"notes": ["Part of In 5p lies far down, among the s bands, which pull its lower mark down to −11.7 eV, and can pull its centre too, which comes out at −5.01 eV, so neither is given as a value.", "The remaining notes are on the crystal's structure and ground state.", "Calculated moments can open a gap as narrow as this crystal's in one that is really a metal, as r²SCAN's do in TaSe₂, though a real gap may also be wider."]}, "run_times": {"this_property": ["Our DFT code, r²SCAN+rVV10 single point with density of states (16 atoms, 90 k-points, 450-point k-mesh for the density of states, spin-polarised): 4.8 min on 16 vCPUs (AMD EPYC)."]}}